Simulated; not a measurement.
{"formula": "HoCuPb", "space_group": "P6_3/mmc", "property": "plasma frequency and Fermi velocity", "method": {"name": "r²SCAN", "program": "Our DFT code and BoltzTraP2 26.3.1", "known_error": "In our tests on 28 metals, its plasma frequencies missed the measured ones by 13% in the median and were mostly too high, most of all in the magnets Fe and FeSn, at 1.7 and 2.6 times the measured."}, "notes": ["BoltzTraP2 interpolated the bands from 135 irreducible k-points. The sums over the Fermi surface are at 300 K, without spin–orbit coupling. The plasma frequency is Drude's, unscreened. All electrons are taken to have one mean free path λ, which isn't calculated. Correlations that make electrons heavier are left out.", "The remaining notes are on the crystal's structure and ground state.", "A real form can lie above another if it is made at high pressure or temperature. DFT can also misrank two forms, as r²SCAN puts rutile above anatase, and hcp Co above bcc.", "Ho is calculated as trivalent, with its 4f electrons held in the core, so their moment and levels are left out. Its PAW file is pslibrary's, regenerated with an added f projector that was set by agreement with VASP.", "The ground state's values with spin–orbit coupling are our DFT code's without it, plus the changes that VASP finds in r²SCAN, since our DFT code can't add it with our PAW files that hold 4f electrons in the core."], "structure": {"cell": {"a": 4.543, "c": 7.425}, "sites": [["Ho", "2a", 0, 0, 0], ["Cu", "2c", "1/3", "2/3", 0.25], ["Pb", "2d", "1/3", "2/3", 0.75]], "relaxed_in": "r²SCAN", "starting_structure": "a calculated one from the Materials Project"}, "values": {"plasma_frequency_eV": 3.17, "rms_fermi_velocity_1e5_m_per_s": 5.41, "resistivity_times_mean_free_path_1e-16_ohm_m2": 28.6, "lowest_plasma_frequency_eV": 2.28, "highest_plasma_frequency_eV": 3.54, "resistivity_times_mean_free_path_along_best_axis_1e-16_ohm_m2": 24.8, "resistivity_times_mean_free_path_along_worst_axis_1e-16_ohm_m2": 41.6}, "ground_state": {"method": "r²SCAN", "program": "our DFT code", "energy_above_hull_meV_per_atom": 100, "magnetic_order_without_4f_moments": "none"}, "notes_on_the_results": {"notes": ["The plasma frequency is 3.54 eV in the ab plane and 2.28 along c, with a root mean square of 3.17. On their own k-mesh, these sums have 0.29 states per eV and atom at the Fermi level.", "The resistivity times λ is 24.8 × 10⁻¹⁶ Ω m² in the ab plane and 41.6 along c, with a harmonic mean of 28.6.", "The remaining notes are on the crystal's structure and ground state.", "The crystal lies 100 meV per atom above another structure of this formula, one built by analogy with a form of HoAuPb, in space group F-43m."]}, "run_times": {"this_property": ["Our DFT code, r²SCAN single point with band energies, 2 runs (6 atoms, 486 k-points): 16 s (bands at 56 k-points) and 18 s (bands at 135 k-points) on 4 vCPUs (AMD EPYC).", "Our DFT code, r²SCAN single point with band energies (6 atoms, 486 k-points, bands at 320 k-points): 11 s on 16 vCPUs (AMD EPYC).", "BoltzTraP2, band interpolation and Boltzmann transport, 2 runs (6 atoms, 6 bands): 7 s (56 irreducible k-points) and 8 s (135 irreducible k-points) on 4 vCPUs (AMD EPYC).", "Together these used 6.2 vCPU-minutes."]}}